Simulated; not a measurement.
{"formula": "C7H7N3O6", "space_group": "P-1", "property": "band gap", "method": {"name": "HSE06, without phonons or spin–orbit coupling, but for the values that name the coupling", "program": "dft", "known_error": "In our tests on 150 semiconductors to which it gave 1 to 4 eV, HSE06 missed the measured gap by 0.3 eV on average, and was up to about 1 eV too narrow in ionic ones."}, "notes": ["Coordinates of k are in the reciprocal axes of the conventional cell."], "values": {"band_gap_eV": 3.4, "gap_type": "indirect, but nearly direct", "valence_top_at": "zone-boundary point k = (0.5, −0.5, 0)", "conduction_bottom_at": "zone-boundary point k = (−0.5, 0.5, 0.5)", "least_direct_gap_eV": 3.41, "least_direct_gap_at": "zone-boundary point k = (−0.5, 0.5, 0.5)", "band_gap_with_spin_orbit_eV": 3.4}, "structure": {"cell": {"a": 5.544, "b": 8.793, "c": 9.275, "alpha": 87.57, "beta": 100.06, "gamma": 104.93}, "sites": [["C", "2i", 0.0492, 0.326, 0.3071], ["C", "2i", 0.0145, 0.747, 0.9861], ["C", "2i", 0.1195, 0.6181, 0.7936], ["C", "2i", 0.1615, 0.1977, 0.1187], ["C", "2i", 0.1555, 0.6569, 0.9427], ["C", "2i", 0.3553, 0.1151, 0.6584], ["C", "2i", 0.4012, 0.8555, 0.4098], ["H", "2i", 0.0005, 0.1365, 0.6192], ["H", "2i", 0.082, 0.3515, 0.4226], ["H", "2i", 0.0391, 0.7816, 0.0995], ["H", "2i", 0.3155, 0.199, 0.3425], ["H", "2i", 0.2943, 0.6158, 0.0204], ["H", "2i", 0.2941, 0.092, 0.9725], ["H", "2i", 0.4091, 0.0541, 0.1546], ["O", "2i", 0.1694, 0.148, 0.5706], ["O", "2i", 0.2077, 0.8703, 0.3207], ["O", "2i", 0.2339, 0.4957, 0.6124], ["O", "2i", 0.3498, 0.0632, 0.7836], ["O", "2i", 0.4135, 0.8244, 0.5422], ["O", "2i", 0.4115, 0.4723, 0.8371], ["N", "2i", 0.1833, 0.2356, 0.2626], ["N", "2i", 0.3038, 0.1119, 0.0811], ["N", "2i", 0.2632, 0.5222, 0.7436]], "relaxed_in": "r²SCAN+rVV10", "starting_structure": "a measured one from the Crystallography Open Database"}, "ground_state": {"method": "r²SCAN+rVV10", "program": "dft", "energy_above_hull_meV_per_atom": 292, "band_gap_eV": 2.46, "magnetic_order": "none"}, "notes_on_the_results": {"notes": ["Spin–orbit coupling doesn't change the gap in r²SCAN on this structure, and so is taken not to change HSE06's.", "The remaining notes are on the crystal's structure and ground state.", "Its volume ends 6% smaller than in the measured structure from which it began. The calculation leaves out thermal and zero-point expansion."]}, "run_times": {"this_property": ["HSE06 single point with band energies (46 atoms, 30 k-points, bands at 8 k-points): 56 s on 32 vCPUs (Intel Xeon).", "r²SCAN single point, 2 runs (46 atoms): 4 s (24 k-points) and 12 s (108 k-points) on 16 vCPUs (AMD EPYC).", "r²SCAN single point with band energies, 3 runs (46 atoms, 24 k-points): from 10 s (bands at 52 k-points) to 16 s (bands at 108 k-points) on 16 vCPUs, summing to 38 s.", "r²SCAN+SOC single point with band energies (46 atoms, 24 k-points, with a search for the band edges over many further k-points): 20 s on 16 vCPUs (AMD EPYC).", "Together these used 50 vCPU-minutes.", "Of these, the runs added for a study of the band edges with spin–orbit coupling (methods run: r²SCAN, r²SCAN+SOC) used 20 vCPU-minutes.", "A calculation may also rest on runs that weren't added for it."]}}